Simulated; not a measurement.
{"formula": "Mg2Ga2SeS4", "space_group": "P-3m1", "property": "point defect", "of": {"defect": "N on Se's site"}, "method": {"name": "HSE06 supercell at one k-point, with the atoms held where r²SCAN+rVV10 left them after a search in PBEsol, and corrected for its size", "program": "VASP 6.6.1, with our DFT code for the band gap and the permittivities, and pydefect 0.10.1 for the correction", "known_error": "Only two deep acceptors' levels were checked, which were 0.06 and 0.13 eV deeper than measured; it binds localised holes less deeply than our study in r²SCAN, by up to 2 eV in the widest gaps."}, "notes": ["Charges from +1 to −1 were calculated, in a supercell of 63 atoms whose images lie 9.9 Å apart. There, at one mean-value k-point, away from Γ, VASP relaxed nine defect structures with PBEsol, and then, with r²SCAN+rVV10, the best at each charge that the defect held. A relaxation stops, often at its first step in the second functional, once it is predicted to gain under 4 meV more in the first or 8 meV in the second, and that gain is counted. One that runs out of steps may have up to 50 meV left. The size correction (after Kumagai and Oba) uses a static permittivity of 7.3 to 10.8 by axis.", "Only the nearest neighbours are listed, so longer bonds may be left out.", "A shallow level's depth isn't the hybrid's own, since the model takes its mass and permittivity from the study in r²SCAN."], "caution": "Some of these results are doubtful; see the notes after them.", "values": {"host_band_gap_eV": 1.34, "stable_charges": [0, -1], "further_charges_may_be_stable": true, "transition_levels": [{"charges": "0/-1", "above_valence_band_eV": 0.16, "below_conduction_band_eV": 1.18, "kind": "shallow acceptor"}]}, "structure": {"cell": {"a": 3.734, "c": 15.343}, "sites": [["Mg", "2d", "1/3", "2/3", 0.1056], ["Ga", "2d", "1/3", "2/3", 0.6661], ["Se", "1a", 0, 0, 0], ["S", "2d", "1/3", "2/3", 0.3971], ["S", "2d", "1/3", "2/3", 0.8084]], "relaxed_in": "r²SCAN+rVV10", "starting_structure": "a calculated one, made by putting other elements into a structure from the Materials Project or the Crystallography Open Database and relaxing it with the learned potential PET-OMat"}, "ground_state": {"method": "r²SCAN+rVV10", "program": "our DFT code", "energy_above_hull_meV_per_atom": 42, "magnetic_order": "none"}, "notes_on_the_results": {"notes": ["VASP then ran HSE06 on three of the defect's structures and on the perfect cell, with the atoms held. Those are the states that were stable in r²SCAN or might become so, and the hybrid hasn't tested any other charge. The valence-band top is the perfect cell's highest level, moved by r²SCAN's step from its k-point to the true top, and the gap of 1.3 eV is HSE06's by our DFT code.", "As the Fermi level rises through the gap, the defect's charge goes from 0 to −1. (0/−1) is shallow: no deeper state of its hole was found, and a hydrogen-like model with a calculated band mass of 1.1 free-electron masses binds it by roughly 0.16 eV. No positive state was found to be stable in the gap (but no starting structure put a second hole into the first one's distortion).", "Counting from the valence-band top, the study from r²SCAN+rVV10's energies, in the same gap, has (0/−1) at 0.14 eV. That study's energy at a charge of 0 isn't plain r²SCAN's, whose self-interaction tends to spread a carrier. The trapped hole's energy is taken from its orbital, as calculated in the same structure without that carrier.", "At a charge of −1, it has 6 Mg at 2.24 Å, where Se had 6 Mg at 2.70 Å.", "These further numbers aren't settled. Another state at a charge of 0 isn't counted, since a carrier has a wide orbital, which in so small a cell gains too much by exchange with itself. If it is counted, then by HSE06's own states, at 0 and −1, (0/−1) lies 0.04 eV above the valence-band top. The energy of so spread a hole depends on the cell. At its one k-point, the perfect crystal's highest filled level lies 0.12 eV below the valence-band top, and the hole gains up to 0.10 eV by exchange with itself.", "The remaining notes are on the crystal's structure and ground state.", "At its size, the gap in r²SCAN+rVV10 is typically 20 to 40% too narrow, by our tests, and can be under half the real one."]}, "run_times": {"this_property": ["Our DFT code, r²SCAN single point (9 atoms, 72 k-points): 4 s on 4 vCPUs (Intel Xeon 6975P-C).", "Our DFT code, r²SCAN single point (9 atoms, 300 k-points): 3 s on 16 vCPUs (AMD EPYC).", "Our DFT code, r²SCAN single point with band energies, 3 runs (9 atoms, 144 k-points): from 10 s (bands at 4 k-points) to 38 s (bands at 95 k-points) on 4 vCPUs, summing to 61 s.", "Our DFT code, HSE06 single point (9 atoms, 98 k-points): 23 s on 16 vCPUs (Intel Xeon).", "Our DFT code, r²SCAN DFPT Γ-point phonons, permittivity and Born charges with their ground state (9 atoms, 144 k-points, 432-point k-mesh for the density and further k-points of its own for the field's response): 3.1 min on 4 vCPUs (Intel Xeon 6975P-C).", "pydefect, finite-size charge corrections, 14 runs: 1 to 4 s each on 4 vCPUs (AMD EPYC), summing to 30 s.", "Its runs, timed or not, include those on the perfect crystal, and the semilocal search for the defect's structures."]}}